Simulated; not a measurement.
{"formula": "Ca2BiCrO6", "space_group": "P2_1/m", "property": "altermagnetism and spin splitting", "method": {"name": "r²SCAN+U (U = 1 eV on Cr)", "program": "dft", "known_error": "Its classing of a given order agreed with a second analysis for all 137 antiferromagnets in our tests, and r²SCAN overstated the largest splitting by 40% in the one metal that we set against photoemission (Yang et al., arXiv:2405.12575)."}, "notes": ["These values belong to the calculated collinear order, which may well not be the real one, and another order would have others.", "In the calculated order, spins are opposed in all of the Cr–Cr pairs at 3.98 Å and in none at 5.44 Å. The real crystal's pattern can be another.", "The remaining notes are on the crystal's structure and ground state.", "In our tests on oxides, the gap in r²SCAN with a U missed measured ones by 0.5 eV on average, and was about as often too wide as too narrow.", "r²SCAN+U can choose the wrong magnetic order, or give one to a crystal that really has none."], "caution": "Some of these results are doubtful; see the notes after them.", "structure": {"cell": {"a": 5.441, "b": 7.956, "c": 5.654, "beta": 89.84}, "sites": [["Ca", "2e", 0.0198, 0.25, 0.4243], ["Ca", "2e", 0.4917, 0.25, 0.9542], ["Cr", "2a", 0, 0, 0], ["Bi", "2d", 0.5, 0, 0.5], ["O", "2e", 0.614, 0.25, 0.542], ["O", "2e", 0.9052, 0.25, 0.0328], ["O", "4f", 0.1912, 0.0554, 0.7034], ["O", "4f", 0.2983, 0.056, 0.1963]], "relaxed_in": "r²SCAN+U (U = 1 eV on Cr)", "starting_structure": "a guess, made by putting other elements into a known structure and scaling its cell"}, "values": {"is_altermagnet": true, "largest_spin_moment_within_a_sphere_μB": 2.44, "wave_type": "d", "mean_splitting_in_the_top_1_eV_of_filled_states_eV": 0.013, "mean_splitting_in_the_bottom_1_eV_of_empty_states_eV": 0.026, "largest_splitting_in_those_filled_states_eV": 0.074, "is_clearly_below_other_sorts_of_order": false, "best_other_order_less_best_altermagnet_meV_per_magnetic_atom": 0.4}, "ground_state": {"method": "r²SCAN+U", "program": "dft", "energy_above_hull_meV_per_atom": 117, "magnetic_order": "antiferromagnetic"}, "notes_on_the_results": {"notes": ["It is an altermagnet, of d-wave type. No translation or inversion takes one spin's atoms to the other's, but a twofold screw rotation does. So the two spins' bands are split, with a sign that changes across two surfaces through Γ. Of the orders that were searched, the best that isn't an altermagnet lies within 1 meV per Cr of it, which is too close to rank. That compares the best order of each sort on the structure and k-points of the search's rougher runs, and so leaves out what each gains by relaxing. An order that alternates from cell to cell is no altermagnet. For each of the 7 distinct ways to double the cell, the one that is most like this order was also run, with no atom moved from this order's own relaxed structure. The lowest of those, which alternates across the (100) planes, lies within 1 meV per Cr of it, which is too close to rank. The energy that is given for the best other order counts the lowest of the doubled cells too.", "The splittings leave out spin–orbit coupling, and are between each band and the same band of the other spin at its k-point. A mean splitting is over a mesh of 1,009 k-points that is skewed to keep off the planes where symmetry allows no splitting. The largest splitting found in the top 1 eV of the filled states is 0.074 eV, between −1.00 and −0.93 eV from the valence top, at a point near k = (0.48, 0.32, 0.31). Bands are paired in order of energy, which understates a splitting where they cross. Here k is in the reciprocal axes of the conventional cell.", "The remaining notes are on the crystal's structure and ground state.", "The crystal lies 117 meV per atom above another structure of this formula, one from OQMD in space group Cmc2_1."]}, "run_times": {"this_property": ["r²SCAN+U single point with band energies (20 atoms, 150 k-points, bands at 504 k-points, spin-polarised): 76 s on 16 vCPUs (AMD EPYC).", "r²SCAN+U single point, 8 runs (spin-polarised): from 18 s (20 atoms, 96 k-points) to 39 s (40 atoms, 48 k-points) on 16 vCPUs (AMD EPYC), summing to 3.8 min.", "Together these used 81 vCPU-minutes."]}}